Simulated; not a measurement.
{"formula": "La4Bi2SeS", "space_group": "Imma", "property": "optical response and colour of a metal", "method": {"name": "r²SCAN+rVV10", "program": "dft", "known_error": "In our tests on 21 metals, its reflectance near 633 nm missed the measured one by 4 percentage points in the median, but by 19 to 28 in copper, TiN and AuAl₂, and in an earlier test by 38 in VN."}, "notes": ["The spectrum is that of independent particles, without local fields or spin–orbit coupling. The free electrons' damping isn't calculated, but taken as 0.1 eV. The transitions between bands are smeared by 0.1 eV, and their lifetimes, which would smooth peaks and dips, are left out.", "A reflectance is a flat surface's at normal incidence, and the colour is that of its mirror reflection in daylight. They and ε are means over polarisations. The film is free-standing and has that mean ε, and the sunlight is AM1.5G. The sphere is far smaller than the wavelength, and a value for a range is a mean over photon energy.", "r²SCAN+rVV10 misplaces the f levels of La, so the transitions from or to them are unreliable.", "The lowest plasmon is taken as the first energy at which ε₁ rises through zero with an ε₂ under 2, or under 5 if that zero is sharp. The strongest peak of energy loss can lie far higher. Over 8 eV ε₁ often grazes zero, so the plasmon can be many eV wide, and another zero could have counted. Its energy hasn't been tested against measurement."], "structure": {"cell": {"a": 8.909, "b": 8.921, "c": 12.602}, "sites": [["La", "8h", 0, 0.0184, 0.744], ["La", "8i", 0.2377, 0.25, 0.5097], ["Bi", "4a", 0, 0, 0], ["Bi", "4c", 0.25, 0.25, 0.25], ["Se", "4b", 0, 0, 0.5], ["S", "4d", 0.25, 0.25, 0.75]], "relaxed_in": "r²SCAN+rVV10", "starting_structure": "a calculated one from the Alexandria database"}, "values": {"unscreened_plasma_energy_of_free_electrons_eV": 2.86, "polarisation_of_plasmon_and_onset": "none, as they are those of the mean ε", "lowest_plasmon_eV": 10.52, "interband_onset_eV": null, "reflectance_percent": {"450 nm": 36, "550 nm": 32, "633 nm": 28, "650 nm": 28}, "permittivity_at_633_nm": {"ε1": 6.5, "ε2": 5.9}, "interband_ε2": {"0.5 eV": 26, "0.75 eV": 7.8, "1 eV": 4.3, "1.25 eV": 6.2, "1.5 eV": 6.7, "2 eV": 5.7, "3 eV": 10, "5 eV": 7.4}, "colour_CIELAB": {"L*": 63, "a*": -3, "b*": -6, "C*": 7}, "sunlight_absorbed_by_an_opaque_piece_percent": 64, "daylight_through_a_10_nm_film_percent": 48, "width_of_hyperbolic_range_eV": 0.0, "absorption_of_a_small_sphere_in_water_um2_per_um3": {"400 to 700 nm": 12, "700 to 1350 nm": 10}, "mean_interband_ε2_from_800_to_2500_nm": 7.6}, "ground_state": {"method": "r²SCAN+rVV10", "program": "dft", "energy_above_hull_meV_per_atom": 44, "magnetic_order": "none"}, "notes_on_the_results": {"notes": ["The free electrons' plasma energy is 2.86 eV (2.9 along a, 2.8 along b and 2.9 along c). The mean ε₁ first rises through zero at 1.05 eV, but with an ε₂ of 4.4 that is too damped to count as a plasmon. With such a loss a zero counts only if its width is under a fifth of its energy, and this one's width is 0.22 eV, which depends on the assumed damping. The lowest zero that is sharp, or has little loss, is the plasmon at 10.52 eV. By axis, the lowest plasmons are: 1.06 eV along a, none under 8 eV (a zero at 1.05 eV is too damped) along b and none under 8 eV (a zero at 1.05 eV is too damped) along c.", "Up to 8 eV, the mean ε₂ of the transitions between bands has a local peak of 10 at 2.9 eV. It is already over 1 at 0.3 eV, the lowest energy that is looked at, so no onset is given. A clear window, in which it stays under 1 just above the plasmon, is looked for only where the plasmon lies under 5 eV.", "Between 0.5 and 5 eV, a small sphere of it in water absorbs with its most prominent peak at 1.00 eV, where its cross-section for each volume is 20 μm² per μm³ and ε is −2.5 + 5.0i for the polarisation that absorbs most. By 5 eV that cross-section has risen further, to 43. The sphere's plasmon needs ε₁ near −3.5 and a small ε₂."]}, "run_times": {"this_property": ["r²SCAN+rVV10 single point with independent-particle optics (16 atoms, 5×5×5 k-mesh, 327 bands, k·p interpolation between the k-points): 3.4 min on 16 vCPUs (Intel Xeon)."]}}